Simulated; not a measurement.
{"material": "amorphous B₅₈Si₂₇Al₁₅ oxide", "nominal_atomic_percent": {"Al": 5.69, "B": 22.01, "O": 62.05, "Si": 10.25}, "how_its_cells_were_made": "The learned potential PET-MAD-S 1.6 cooled 6 melts of about 101 atoms (starting temperature 3800 to 4400 K) at 100 to 120 K/ps, with its pressure corrected to DFT's, to 45% of their starting temperature, and then to 300 K in a few ps. VASP, in r²SCAN+rVV10 without spin, then relaxed each glass's atoms and volume at 0 K. Springs kept the hot anions from pairing. So fast a quench leaves more disorder than a real glass has, and the composition may really crystallise or unmix.", "cell": "Number 6 of 6. One cell's values scatter about the glass's.", "atoms_in_the_cell": {"Al": 6, "B": 22, "O": 64, "Si": 11}, "structure": {"method": "A learned potential's quench, last relaxed in r²SCAN+rVV10 by our DFT code.", "cubic_cell_side_angstrom": 10.946, "positions_angstrom": {"Al": [[0.83, 7.79, 4.51], [5.21, 6.09, 9.68], [10.52, 1.73, 2.88], [6.44, 10.5, 6.04], [5.05, 1.64, 7.32], [2.31, 0.91, 1.81]], "B": [[2.0, 4.26, 6.7], [6.34, 6.07, 5.03], [0.35, 8.29, 10.61], [8.58, 8.89, 7.35], [10.73, 2.94, 0.16], [5.55, 10.18, 8.83], [9.54, 6.4, 10.45], [4.47, 3.53, 9.3], [2.0, 5.85, 2.59], [6.24, 6.51, 1.12], [1.45, 3.44, 1.96], [8.85, 3.98, 7.0], [6.64, 1.7, 4.63], [9.14, 10.48, 9.08], [2.35, 6.72, 10.32], [8.9, 6.36, 7.89], [4.09, 7.24, 2.36], [1.94, 8.65, 6.86], [0.55, 9.97, 2.74], [5.15, 8.17, 5.43], [0.93, 2.5, 5.32], [2.94, 9.41, 2.98]], "O": [[0.15, 2.82, 1.53], [9.06, 7.02, 2.5], [9.01, 1.0, 2.76], [1.45, 0.41, 8.55], [5.17, 6.22, 7.98], [3.22, 6.22, 2.05], [2.07, 9.95, 6.44], [6.12, 1.47, 5.88], [1.76, 0.81, 0.19], [3.44, 1.22, 6.94], [6.85, 0.44, 4.06], [3.71, 8.31, 3.12], [9.12, 6.07, 9.21], [9.45, 9.43, 8.28], [10.12, 7.63, 10.66], [0.74, 0.37, 2.64], [1.39, 4.76, 1.99], [4.98, 8.97, 8.55], [10.47, 9.32, 2.18], [8.69, 3.24, 8.15], [9.47, 0.82, 8.71], [9.39, 5.46, 0.51], [0.71, 3.42, 10.29], [2.39, 8.24, 8.11], [9.05, 5.32, 7.01], [1.53, 7.62, 10.92], [5.37, 5.26, 5.56], [6.96, 0.27, 1.35], [1.56, 9.23, 3.42], [2.0, 5.53, 9.86], [5.85, 0.07, 7.79], [3.68, 7.2, 10.06], [3.06, 9.85, 10.05], [1.31, 7.73, 6.13], [7.86, 9.68, 6.53], [5.77, 10.53, 10.12], [5.27, 2.96, 8.36], [0.13, 2.55, 4.24], [4.07, 7.47, 5.96], [1.73, 3.6, 5.55], [3.13, 3.13, 9.36], [5.35, 7.2, 1.92], [7.49, 5.5, 4.59], [0.97, 1.37, 6.11], [3.04, 5.13, 6.82], [7.31, 1.7, 9.96], [6.96, 2.86, 4.03], [9.52, 2.55, 10.71], [8.38, 10.28, 10.22], [1.21, 4.04, 7.81], [2.43, 2.58, 2.25], [4.88, 4.49, 10.15], [0.43, 9.61, 10.3], [7.04, 5.58, 1.75], [6.22, 7.43, 4.93], [10.12, 8.32, 4.49], [6.35, 6.78, 10.75], [5.18, 9.51, 5.44], [1.35, 6.48, 3.56], [8.96, 4.31, 2.99], [8.47, 7.52, 7.32], [8.74, 3.42, 5.73], [8.05, 9.42, 3.01], [3.3, 10.57, 2.43]], "Si": [[7.13, 0.26, 10.69], [4.37, 6.0, 6.62], [8.64, 5.57, 1.96], [3.54, 8.61, 9.16], [1.66, 10.67, 9.99], [1.81, 4.02, 9.31], [7.76, 0.03, 2.73], [8.75, 2.15, 9.32], [8.07, 4.02, 4.36], [9.36, 8.47, 3.1], [2.01, 0.53, 7.02]]}}, "density": {"method": "The volume that VASP's r²SCAN+rVV10 gave after the learned potential's quench.", "known_error": "It was 4% from the measured density (root mean square) in 45 oxide glasses and dense films.", "g_per_cm3": 2.19}, "thermal_conductivity": {"method": "Calculated by the harmonic theory of Allen and Feldman, in r²SCAN+rVV10 without spin, by our plane-wave PAW DFT code. That relaxed the cell's atoms again at its volume, to 0.003 eV/Å, and found its force constants by perturbation theory, at 500 eV and Γ. They were interpolated to 4×4×4 wavevectors, with the long-ranged forces of the Born charges. A mode's diffusivity sums its couplings to the others by the heat flux, and we gave that sum's delta function a Gaussian's standard deviation of 1.8 meV, which is four spacings of the lower half of the modes. The modes have Bose–Einstein statistics, and the structure is frozen at every temperature. Anharmonicity, the long free paths of sound waves, any electrons' heat and a film's interfaces are left out.", "known_error": "It usually reads low, and it failed its check on films. For about 55 bulk oxide glasses at room temperature, it gave a median 0.8 of the measured value, and 0.65 to 1.1 for eight in ten. About a quarter of those were measured as diffusivities, which we multiplied by our own heat capacities. For 19 oxide and nitride films the median was 0.8 too, but that range was 0.5 to 1.6, and it predicted the changes between one laboratory's films no better than assuming none. In–Zn and In–Ga–Zn oxides read 0.45 to 0.75, and no oxide of Hf or Zr could be checked. Other temperatures are nearly unchecked, and the cold values can be much lower still, as Si₃N₄'s was at 100 K.", "at_300_k_w_per_m_k": 0.685, "along_x_y_and_z_at_300_k_w_per_m_k": [0.551, 0.8, 0.705], "by_temperature_w_per_m_k": {"100 K": 0.346, "150 K": 0.467, "200 K": 0.558, "250 K": 0.628, "300 K": 0.685, "400 K": 0.771, "500 K": 0.832, "600 K": 0.876}}, "dielectric_response": {"method": "Perturbation theory in r²SCAN+rVV10 by our DFT code, on a shifted 2×2×2 mesh, with the ions' part from the harmonic modes at Γ. One soft mode can dominate that part in a cell.", "known_error": "These weren't themselves checked against measurements. In 356 oxide cells both constants were a median 2% above those of a method in VASP, whose static constant erred by about 25% against measured oxides. That one was 1.6 to 1.8 times too high for five of nine films with much La or Zr, and only 0.4 to 0.6 of the four highest measured constants, those of Nb₂O₅, SrTa₂O₆, LaLuO₃ and a bismuth borate.", "electronic_dielectric_constant": 2.27, "static_dielectric_constant": 4.21, "mean_born_charges_e": {"Al": 2.72, "B": 2.25, "O": -1.59, "Si": 3.26}}, "run_times": ["r²SCAN+rVV10 relaxation, perturbation theory with a field and Allen–Feldman sums in our DFT code (103 atoms): 464 s on 16 vCPUs (AMD EPYC)."]}